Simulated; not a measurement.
{"step": "cyclo[CH(O)CHCHCHCHCH]* → cyclo[CCHCHCH(O)CHCH]* + H*", "face": "Ir(100)", "about": "Part of a network of reactions for the thermal atomic layer deposition of Ir on itself. The slab was cut from the crystal at rev-vdW-DF2's lattice (a = 3.859 Å), and is 7.7 Å thick, with its lowest 60% of atoms held. In rev-vdW-DF2 its surface energy is 22% above that of the lowest face that was tried, (111). In rev-vdW-DF2's tests of this slab with Cl, CO and an adatom, a finer k-mesh than the energies' moved an energy of adsorption by up to 0.009 eV (0.5%), a wider cell (where the site was the same) by 0.02 eV (0.9%), and more held layers by 0.06 eV (3.3%), where the percentages are of those energies' mean size. This face is as it was cut. A real clean Ir(100) takes on a denser, nearly hexagonal top layer, which many adsorbates undo, and which wasn't calculated.", "method": "Plane-wave PAW DFT in our DFT code. rev-vdW-DF2 made the structures and vibrations, from starts that learned potentials proposed, and r²SCAN+rVV10, optB88-vdW and RPBE are single points on those structures. optB88-vdW is close kin to rev-vdW-DF2, so their agreement shows little, and RPBE has no dispersion, so it binds large fragments too weakly. A star marks what is adsorbed. Each fragment is alone in its cell on a clean face, where a film that grows is crowded and rough. Energies are electronic, with no zero-point energy unless they say so. The slab is Ir80, with its lowest 48 atoms held, in a cell of 1.19 nm² by 25 Å, with a dipole correction. Its k-mesh is 2×2 shifted for structures and 3×3 shifted for energies, which are extrapolated from a Gaussian smearing of 0.2 eV. Each energy had a search for lower electronic states. rev-vdW-DF2's also tested for a magnet, and the other methods have spin only where it found one. Wavenumbers are with the slab held still, so by the reduced mass the stretch of a bond to one of its atoms is too low, by up to about half where that atom is much the lighter. Reactants and products are each at their lowest found, and apart, from runs that aren't among those timed here. Atoms count as bonded within 1.22 times the sum of their covalent radii plus 0.1 Å, and hollows of different stacking aren't told apart.", "search": "The learned potential PET-MAD began 18 scans and 40 guesses with the bonds half made, and refined the lowest, which it also tried at 24 other places. Another learned potential climbed from 32 copies of the lowest tops. DFT tried 2 of the lowest paths, and a lower one may exist. Moves between sites and conformers are taken to be faster than the step. One calculator jumped between all these structures, which is the likely cause of any warning on its trajectory's energy.", "known_errors": ["Against 15 barriers of small molecules on Ru, Rh, Ir and NiAl, derived from measurements (three are those of functionals that match molecular beams, one of them RPBE), the mean absolute error was 0.41 eV (46% of the mean size) in rev-vdW-DF2, 0.50 (55%) in r²SCAN+rVV10, 0.35 (39%) in optB88-vdW and 0.16 (18%) in RPBE. On average rev-vdW-DF2 put the 7 from the gas 0.56 eV (77%) too low, the 5 splittings on the surface 0.29 eV (31%) too low and the 3 recombinations 0.28 eV (22%) too high. In rev-vdW-DF2, 29 differences between them of over 0.2 eV (0.87 on average) were 58% off, and 86% had the right sign. So rev-vdW-DF2 missed our pass mark (0.2 eV and 25%, with differences under 50% off and 85% right in sign). RPBE met it. Trends between faces are barely tested. No measured case had a halogen, a precursor or a large ligand, or was on Mo or a silicide.", "A random 162 steps were searched again on PET-MAD alone, about three times as hard and from another seed. In rev-vdW-DF2 its top was over 0.1 eV lower (about 14% of a typical barrier) in 24, and that much higher in 11. Only 10 of the lower ones were converged saddles that lead to the products, and those were at most 0.5 eV lower.", "As a test of the program alone, VASP made r²SCAN+rVV10 single points on the same structures for 1099 steps of smaller fragments without spin. Its barriers differed from our DFT code's by a mean 0.004 eV (0.6% of their mean size), and by at most 0.03."], "outcome": "The top is a saddle that was converged on DFT's forces, with a negative curvature along its mode. DFT relaxations from its two sides gave the structures before and after it. Those could stop at 0.05 eV/Å, so either may be a shelf and no true minimum.", "top_above_the_reactants_eV": {"rev-vdW-DF2": 0.6, "r²SCAN+rVV10": 0.53, "optB88-vdW": 0.69, "RPBE": 0.64, "range": "0.16 eV, 26% of their mean size (0.16 eV without RPBE)"}, "reaction_energy_eV": {"rev-vdW-DF2": -0.06, "r²SCAN+rVV10": -0.18, "optB88-vdW": 0.03, "RPBE": 0.0, "range": "0.21 eV, of values near zero (0.21 eV without RPBE)", "signs": "too near zero to tell"}, "rates": {"about": "By transition-state theory, at kT/h over the highest in free energy of the top and the two sides, with no tunnelling, diffusion or count of equivalent paths. Where two fragments meet, a constant is per site, and is to be multiplied by both coverages. The adsorbate's atoms vibrate harmonically on a rigid slab, with imaginary modes and those under 50 cm⁻¹ raised to that, which understates the entropy of what is loosely bound.", "°C": [200, 300, 400], "forward": {"rev-vdW-DF2_zero_point_change_to_the_top_eV": -0.12, "rev-vdW-DF2_prefactor_over_the_top_at_300_°C_per_s": "1.6e+12", "log10_rate_constant_per_s": {"rev-vdW-DF2": [7.1, 8.0, 8.7], "r²SCAN+rVV10": [7.9, 8.7, 9.2], "optB88-vdW": [6.1, 7.2, 8.0], "RPBE": [6.6, 7.6, 8.3], "range": [1.8, 1.5, 1.2], "range_without_RPBE": [1.8, 1.5, 1.2]}}, "backward": {"rev-vdW-DF2_zero_point_change_to_the_top_eV": 0.0, "rev-vdW-DF2_prefactor_over_the_top_at_300_°C_per_s": "8.6e+12", "log10_rate_constant_per_s": {"rev-vdW-DF2": [6.0, 7.2, 8.1], "r²SCAN+rVV10": [5.4, 6.7, 7.7], "optB88-vdW": [5.9, 7.2, 8.1], "RPBE": [6.0, 7.3, 8.1], "range": [0.6, 0.6, 0.4], "range_without_RPBE": [0.6, 0.5, 0.4]}}}, "in_rev-vdW-DF2": {"apart": {"cyclo[CH(O)CHCHCHCHCH]*": "O to 2 Ir; C to 1 Ir (×4); C to 2 Ir", "H*": "H to 2 Ir", "cyclo[CCHCHCH(O)CHCH]*": "O to 2 Ir; C to 1 Ir (×4); C to 2 Ir"}, "along_the_path": {"before": {"eV_against_the_top_on_the_structures_mesh": -0.62, "parting_C8–H9_Å": 1.09, "bonded": "O to 2 Ir; C to 1 Ir (×5)"}, "top": {"eV_against_the_top_on_the_structures_mesh": 0.0, "parting_C8–H9_Å": 1.51, "bonded": "O to 2 Ir; C to 1 Ir (×4); C to 2 Ir; H to 1 Ir"}, "after": {"eV_against_the_top_on_the_structures_mesh": -0.62, "parting_C8–H9_Å": 2.83, "bonded": "O to 2 Ir; C to 1 Ir (×4); C to 2 Ir; H to 2 Ir"}}, "at_the_top": {"bonds_to_the_slab_Å": {"O1–Ir(s)": [2.1, 2.18], "C4–Ir(s)": [2.19], "C6–Ir(s)": [2.12], "C8–Ir(s)": [2.12, 2.16], "H9–Ir(s)": [1.67], "C10–Ir(s)": [2.21], "C12–Ir(s)": [2.1]}, "own_bonds_Å": {"O1–C2": 1.46, "C2–C4": 1.51, "C4–C6": 1.43, "C6–C8": 1.45, "C8–C10": 1.48, "C2–C12": 1.52, "C10–C12": 1.46}, "bader_charge_e": -0.66, "bader_charges_e": {"O1": -0.9, "C2": 0.47, "C4": -0.09, "C6": -0.07, "C8": -0.19, "C10": -0.12, "C12": -0.09}, "work_function_eV": {"clean": 5.81, "with_it": 4.73}, "d_band_centre_of_the_bonded_atoms_when_clean_eV": -2.02, "largest_move_of_a_slab_atom_Å": 0.28, "wavenumbers_cm-1": "830i 174 207 232 331 357 391 438 481 512 513 522 560 581 653 765 817 844 851 875 898 939 966 979 1088 1119 1199 1233 1248 1295 1317 1341 1370 1883 2875 2939 3038 3049 3072", "structure_Å": "O1 0.00 0.00 1.65; C2 -0.10 -1.22 2.45; H3 0.04 -0.87 3.49; C4 -1.51 -1.74 2.26; H5 -2.29 -1.04 2.58; C6 -1.86 -3.13 2.24; H7 -2.84 -3.50 2.52; C8 -0.85 -3.97 1.63; H9 -1.23 -5.42 1.83; C10 0.58 -3.66 1.87; H11 1.20 -4.45 2.32; C12 0.96 -2.27 2.15; H13 1.89 -2.13 2.70; Ir(s) -1.47 0.17 0.05; Ir(s) 1.38 0.15 0.07; Ir(s) -1.59 -2.52 0.22; Ir(s) -1.42 -5.41 0.17; Ir(s) 1.34 -2.57 0.10"}}, "run_times": ["a search for a fragment's poses with the learned potential PET-MAD (93 atoms): 1,010 s on 16 vCPUs (Intel Xeon).", "a search for a step's saddles with the learned potential PET-MAD (93 atoms): 520 s on 16 vCPUs (Intel Xeon).", "rev-vdW-DF2 search for a saddle and its ends in our DFT code, with the learned potential PET-MAD choosing the steps (93 atoms): 1,071 s on 16 vCPUs (AMD EPYC).", "rev-vdW-DF2 relaxation of a slab in our DFT code (80 atoms): 58 s on 16 vCPUs (Intel Xeon).", "rev-vdW-DF2 single point on a slab in our DFT code, with a search for lower electronic states, 3 runs (80 to 93 atoms): 29 to 690 s each on 16 vCPUs (AMD EPYC, Intel Xeon).", "r²SCAN+rVV10 single point on a slab in our DFT code, with a search for lower electronic states, 2 runs (80 to 93 atoms): 193 to 236 s each on 16 vCPUs (AMD EPYC).", "optB88-vdW single point on a slab in our DFT code, with a search for lower electronic states, 2 runs (80 to 93 atoms): 49 to 184 s each on 16 vCPUs (AMD EPYC, Intel Xeon).", "RPBE single point on a slab in our DFT code, with a search for lower electronic states, 2 runs (80 to 93 atoms): 56 to 137 s each on 16 vCPUs (AMD EPYC, Intel Xeon).", "searches for saddles and their ends with a learned potential, and not DFT (93 atoms): 16 s on one shared H100.", "rev-vdW-DF2 force constants of an adsorbate by finite differences in our DFT code, 3 runs (93 atoms): 608 to 2,784 s each on 16 vCPUs (AMD EPYC, Intel Xeon)."]}